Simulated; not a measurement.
{"formula": "BaCu3V2O8(OH)2", "space_group": "P-1", "property": "magnetic ordering temperature, exchange couplings and magnons", "method": {"name": "r²SCAN+U (U = 3 eV on Cu and 1 eV on V) fit to collinear orders' energies, with a classical Monte Carlo", "program": "The DFT code and UppASD 6.0.2", "known_error": "Our tests had too few crystals with such spins to give its error."}, "notes": ["These values belong to the calculated collinear order, which may well not be the real one, and another order would have others.", "The couplings are from the energies of collinear orders, with the relaxed crystal held. 26 runs were made, in cells of up to 36 atoms. The k-meshes have 24 to 48 points.", "Without a U, this fit gave KCuF₃ five times its measured temperature, so with spins on Cu its temperatures may be far too high.", "The model leaves out anisotropy, which can hold a collinear order against a small gain.", "The Curie–Weiss temperature is much rougher than an ordering temperature, and can have the wrong sign where couplings compete.", "A coupling's neighbours are the number of such pairs that an atom of its first site has, on average.", "With the same couplings, quantum spins S would have mean-field and Curie–Weiss temperatures (S + 1)/S times as large as these classical ones.", "With a U the couplings and magnons may still be too strong. Classical spins order too low, which can hide that in the temperature.", "An element's sites are numbered as they come in the structure.", "The remaining notes are on the crystal's structure and ground state.", "In our tests on ten oxides and oxychlorides of divalent Cu, the gap in r²SCAN with a U missed measured ones by 0.4 eV on average, and was from 1.0 too narrow to 0.4 too wide.", "r²SCAN+U can choose the wrong magnetic order, or give one to a crystal that really has none.", "With a U, an order of the d orbitals can distort a crystal far more than it really does."], "caution": "Some of these results are doubtful; see the notes after them.", "values": {"curie_temperature_K": null, "mean_field_temperature_K": null, "curie_weiss_temperature_K": -15, "model_keeps_the_order": false, "magnon_bandwidth_meV": null, "mean_spins_with_what_they_induce_μB": {"Cu3": 1.0, "Cu2": 1.0, "Cu1": 1.0}, "chief_couplings": [{"pair": "Cu3–Cu2", "distance_Å": 2.92, "neighbours": 2, "spins": "parallel", "J_meV": 2.3}, {"pair": "Cu3–Cu2", "distance_Å": 5.2, "neighbours": 2, "spins": "parallel", "J_meV": 0.04}, {"pair": "Cu2–Cu1", "distance_Å": 2.98, "neighbours": 2, "spins": "opposed", "J_meV": -4.38}, {"pair": "Cu2–Cu1", "distance_Å": 5.1, "neighbours": 2, "spins": "opposed", "J_meV": 0.04}, {"pair": "Cu3–Cu1", "distance_Å": 2.98, "neighbours": 2, "spins": "opposed", "J_meV": 0.89}, {"pair": "Cu3–Cu1", "distance_Å": 5.09, "neighbours": 2, "spins": "opposed", "J_meV": 0.16}, {"pair": "Cu3–Cu3", "distance_Å": 5.85, "neighbours": 2, "spins": "parallel", "J_meV": -1.34}, {"pair": "Cu3–Cu3", "distance_Å": 5.97, "neighbours": 2, "spins": "parallel", "J_meV": -0.4}, {"pair": "Cu2–Cu2", "distance_Å": 5.85, "neighbours": 2, "spins": "parallel", "J_meV": -1.24}, {"pair": "Cu2–Cu2", "distance_Å": 5.95, "neighbours": 2, "spins": "parallel", "J_meV": -0.1}, {"pair": "Cu1–Cu1", "distance_Å": 5.95, "neighbours": 2, "spins": "parallel", "J_meV": -0.13}, {"pair": "Cu1–Cu1", "distance_Å": 5.97, "neighbours": 2, "spins": "parallel", "J_meV": -0.57}]}, "structure": {"cell": {"a": 5.846, "b": 5.953, "c": 7.637, "alpha": 67.76, "beta": 88.39, "gamma": 60.77}, "sites": [["Ba", "1a", 0, 0, 0], ["Cu", "1b", 0, 0, 0.5], ["Cu", "1g", 0, 0.5, 0.5], ["Cu", "1h", 0.5, 0.5, 0.5], ["V", "2i", 0.3911, 0.197, 0.2309], ["O", "2i", 0.2009, 0.5931, 0.623], ["O", "2i", 0.2491, 0.9879, 0.3106], ["O", "2i", 0.2719, 0.013, 0.7051], ["O", "2i", 0.2717, 0.4582, 0.3239], ["O", "2i", 0.3096, 0.3597, 0.9899], ["H", "2i", 0.2424, 0.5026, 0.7684]], "relaxed_in": "r²SCAN+U (U = 3 eV on Cu and 1 eV on V)", "starting_structure": "a measured one from the Crystallography Open Database"}, "ground_state": {"method": "r²SCAN+U", "program": "dft", "energy_above_hull_meV_per_atom": 0, "magnetic_order": "ferrimagnetic"}, "notes_on_the_results": {"notes": ["They are fitted to E = −Σ J e·e over pairs of unit vectors, so a positive J favours parallel spins. There are 16 couplings, out to 7.1 Å, which take in those of longer bonds. Of the couplings, 4 are too small to tell from none, and taken as none. The fit misses the energies by 0.02 meV per spin, where those energies span 10 meV per spin. One of the orders lies 1.6 meV per spin below the calculated order.", "All of one atom's couplings add up to: Cu3 −0.92, Cu2 +10.7, Cu1 +5.18 meV. In such a sum each counts as positive where it favours this order. In the model, parallel spins lie 4.4 meV per spin above this order, with the structure held.", "Cooled in UppASD, the model ends in a spiral or canted state, 1.6 meV per spin below this order. That gain is 39.6% of the cooled state's energy. In that state the Cu3–Cu2 pairs at 2.92 Å that are parallel in this order have a mean cosine of +0.29, and the Cu3–Cu3 pairs at 5.85 Å that are parallel in this order have a mean cosine of −0.71.", "In a classical Monte Carlo (UppASD) the cooled state orders at 7.7 K, against 40 K in mean field. Since that state isn't the collinear order that was calculated, neither of its temperatures is given as a value. In one direction its order has next to no stiffness, since its layers or chains are hardly coupled or since couplings cancel, and a lone layer or chain of such spins never quite orders. So the Monte Carlo's figure is only an estimate: the temperature at which the order spreads across the finite sample that was simulated, or across one of its layers. Whether and where the real crystal orders would depend on its anisotropy and on quantum fluctuations, which are left out. In a ferrimagnet the Curie–Weiss temperature describes only the susceptibility far above the transition, and says little about the transition itself.", "The remaining notes are on the crystal's structure and ground state.", "The crystal's relaxation began in space group C2/m with 18 atoms in the primitive cell, and didn't keep that symmetry."]}, "run_times": {"this_property": ["r²SCAN+U single point, 26 runs (spin-polarised): from 13 s (18 atoms, 48 k-points) to 63 s (36 atoms, 24 k-points) on 16 vCPUs (AMD EPYC), summing to 13 min.", "UppASD, classical Heisenberg Monte Carlo temperature scan with the model's ground state (3 spins and 18 couplings per cell, supercells of some thousands of spins): 34 s on 16 vCPUs (Intel Xeon).", "Together these used 3.6 vCPU-hours."]}}